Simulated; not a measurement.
{"formula": "ScTi2Co2", "space_group": "P4/mbm", "property": "relaxed structure and formation energy", "method": {"name": "r²SCAN", "program": "dft", "known_error": "On magnetic metals in our tests, it missed measured formation enthalpies by 0.08 eV per atom and volumes by 2% on average. Its competing phases and elements may have used any of our builds. Put on one zero, their energies agreed within 0.13 meV per atom in nine of ten, but about one magnetic run in fifty ended in another state."}, "notes": ["A learned potential took the relaxation's first steps, and DFT finished it. No distortion of lower symmetry was looked for, except any that an order of spins or orbitals brings, so the crystal may be unstable against one.", "The hull is built from a list of measured and predicted phases of these elements, in the same method. Most of those were relaxed by a learned potential and then loosely by DFT, which in a few left the potential's cell as it was.", "In our tests the cohesive energies of 22 transition metals missed by 0.4 eV per atom on average, and a compound carries its elements' errors in proportion.", "The states at the Fermi level are averaged over about 0.1 eV.", "The formation energy is relative to hcp Sc (ferromagnetic in r²SCAN, unlike the real metal; the moments lower that metal by about 40 meV per Sc atom), ω-Ti (lower in r²SCAN than its usual form) and ferromagnetic fcc Co (lower in r²SCAN than its usual form).", "Our list of phases has no other structure of this formula, so none was compared.", "r²SCAN puts the magnetic metals Cr, Fe and Co too low in energy beside many of their compounds, so one that has been made can seem unstable, most of all where that element is among its competing phases. In our tests, the formation energies of CoSb, Co₂P, Zr₂Co, HfCo₂, FeGe, FeSi and Cr₃Si lay about 0.1 to 0.2 eV per atom above measured ones, but those of Pt's alloys with Cr or Fe (CrPt₃, FePt, FePt₃ and Fe₃Pt) lay about as far below.", "r²SCAN can give a metal moments that are too large, or that the real one lacks, and can choose the wrong order."], "values": {"formation_energy_eV_per_atom": -0.135, "energy_above_hull_meV_per_atom": 192, "cohesive_energy_eV_per_atom": 4.7, "band_gap_eV": 0.0, "states_at_fermi_level_per_eV_per_atom": 0.88, "unenhanced_sommerfeld_coefficient_mJ_per_K2_per_mol_of_atoms": 2.07, "density_g_per_cm3": 5.68, "volume_Å3_per_atom": 15.11, "magnetic_order": "antiferromagnetic", "kind_of_order_is_decided_in_this_method": true, "net_moment_μB_per_formula_unit": 0.0, "dimensions_of_bonding": 3, "is_polar": false, "nearest_neighbours_Å": {"Ti–Co": 2.55, "Sc–Co": 2.77}, "neighbours": {"Sc": "4 Co at 2.77 Å, 2 Sc at 2.97 Å and 8 Ti at 3.08 Å", "Ti": "6 Co (4 at 2.55 and 2 at 2.59 Å), 3 Ti (2 at 2.97 and 1 at 3.10 Å) and 4 Sc at 3.08 Å", "Co": "6 Ti (4 at 2.55 and 2 at 2.59 Å), 3 Co (1 at 2.74 and 2 at 2.97 Å) and 2 Sc at 2.77 Å"}, "lowest_mixture_of_other_formulas": [{"formula": "TiCo", "space_group": "Pm-3m", "share_of_atoms": 0.8, "formation_energy_eV_per_atom": -0.408, "structure_is_from": "the Materials Project"}, {"formula": "Sc", "share_of_atoms": 0.2}], "energy_above_that_mixture_meV_per_atom": 192}, "structure": {"cell": {"a": 7.126, "c": 2.975}, "sites": [["Sc", "2a", 0, 0, 0], ["Ti", "4h", 0.1538, 0.6538, 0.5], ["Co", "4g", 0.3639, 0.8639, 0]], "relaxed_in": "r²SCAN", "before_relaxation": {"source": "a calculated one from the Alexandria database", "space_group": "P4/mbm", "cell": {"a": 7.167, "c": 2.933}, "sites": [["Sc", "2a", 0, 0, 0], ["Ti", "4h", 0.1536, 0.6536, 0.5], ["Co", "4g", 0.3658, 0.8658, 0]]}}, "run_times": {"relaxation_and_ground_state": ["The learned potential PET-OMat, first guess at the structure, which DFT may not use (10 atoms): 6 s on 4 vCPUs (AMD EPYC).", "r²SCAN single point, 15 runs: from 11 s (10 atoms, 216 k-points, light settings) to 51 s (10 atoms, 216 k-points, spin-polarised, light settings) on 4 vCPUs (Intel Xeon), summing to 8.2 min.", "r²SCAN single point, 8 runs (spin-polarised): from 14 s (10 atoms, 550 k-points) to 53 s (20 atoms, 108 k-points, light settings) on 16 vCPUs (Intel Xeon), summing to 3.5 min.", "r²SCAN relaxation (10 atoms, 252 k-points, 4 steps): 20 s on 4 vCPUs (Intel Xeon).", "r²SCAN relaxation, 4 runs (10 atoms, 252 k-points, spin-polarised): from 20 s (6 steps) to 38 s (12 steps) on 16 vCPUs (Intel Xeon), summing to 1.8 min.", "r²SCAN single point with band energies (10 atoms, 550 k-points, bands at 262 k-points, spin-polarised): 36 s on 16 vCPUs (Intel Xeon).", "Together these used 2.2 vCPU-hours."]}}